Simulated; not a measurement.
{"material": "VIr₃ on GaN(10-10)", "family": "contacts to nitride semiconductors", "design": {"semiconductor": "GaN", "face": "(10-10)", "contact": "VIr3"}, "name": "VIr₃ on GaN(10-10)", "semiconductor": "GaN", "semiconductor_face": "(10-10)", "contact": "VIr3", "contact_structure": "relaxed from COD 1538096", "contact_space_group": "Pm-3m", "spin": "none, so any magnetic order is left out", "terminating_element": null, "segregated_element": null, "method": "Periodic cells of alternating semiconductor and contact, each with two interfaces and its own orientation of the contact, which takes the strain. The learned potential PET-MAD chose each cell's endings and arrangement. Our DFT code then relaxed all but the semiconductor's middle in r²SCAN (PAW, 480 eV). A barrier joins r²SCAN's Fermi level to the bulk's HSE06 band edges through the electrostatic potential in that middle, with spin–orbit coupling in the valence edge. It and the interface energy are means of the cell's two interfaces. The interface energy is against the bulk semiconductor and the strained contact, whose strain energy is the learned potential's, at the chemical potentials given, which are in the middle of any range that is left free, and against the pure element for any added atoms. That with no reservoir has each cell at the potentials that favour it least, of those that the two crystals allow. A relaxation has settled once its forces are under 0.12 eV/Å and the next step promises under 0.03 eV, or once they are under 0.35 eV/Å and two steps have gained under 0.03 eV.", "check_against_measurements": {"summary": "This method failed its comparison with measurements on such contacts. Against published electron barriers of 13 contacts on GaN and AlN, it was 1.16 eV off (root mean square), though studies of n-type and p-type layers differ by more than that among themselves. Within one study, the difference between two contacts was 1.00 eV off, which is worse than the 0.42 eV of predicting none. AlGaN₂, BN, most compounds and interface energies are unchecked. That comparison came before the search was made to favour stoichiometric faces, and a rerun of most of its cases was still worse than predicting none. The calculated gaps of GaN and AlN are 3.15 and 5.61 eV, against a measured 3.43 (Liu et al., MRS Proceedings) and 6.02 (Physical Review B 82, 075208, 2010). So these values are this method's, and aren't known to be a real contact's.", "properties": {}}, "notes": ["with one cell, the barrier is that of the arrangement found, and another search could give a different one", "every interface is clean and at 0 K; the search lets the outer 3 to 4 Å of each crystal mix, which for a reactive metal can take up most or all of the contact, as that may be only 11 Å thick", "the search is short and can miss the lowest arrangement, and the barriers have no image lowering or band bending", "the k-mesh is shifted to leave out the zone's centre, so states at a band's very edge aren't sampled; a negative barrier means that the Fermi level lies in the band, and its size is rough", "VASP supplied the band edges' small steps from the k-mesh to the true extrema, and the spin–orbit shift", "in choosing the cells, any more or less N than a stoichiometric face has was priced at whichever end of the semiconductor's range of chemical potentials favours it least"], "electron_barrier_eV": 1.03, "hole_barrier_eV": 2.12, "hse06_band_gap_eV": 3.15, "interface_energy_J_per_m2": 2.56, "interface_energy_with_no_reservoir_J_per_m2": 2.62, "values_are": "means over the cells", "cells_without_a_result": 0, "barrier_standard_error_eV": 0.3, "barrier_standard_error_is": "from the difference between a cell's two interfaces", "chemical_potentials_against_the_elements_eV": {"Ga": -0.65, "N": -0.65, "V": -1.07, "Ir": -0.36}, "cells": [{"contact_face": "(111)", "contact_strains_percent": [2.5, -3.6], "area_angstrom2": 49.7, "formula": "Ga51Ir35N51V12", "electron_barrier_eV": 1.03, "hole_barrier_eV": 2.12, "interface_energy_J_per_m2": 2.56, "rough_electron_barriers_at_the_semiconductors_upper_and_lower_faces_from_the_field_in_its_middle_eV": [0.73, 1.33], "k_mesh": [6, 4, 1], "largest_force_eV_per_angstrom": 0.079, "relaxation_settled": true, "thickest_mixed_layer_angstrom": 0.0, "contact_atoms": 47, "contact_atoms_over_3.6_angstrom_from_the_semiconductors": 31, "structure_from_the_learned_potential": {"lattice_angstrom": [[0.0, 5.194, 0.0], [-9.565, 0.0, 0.0], [-2.346, 0.506, 37.024]], "species": ["V", "Ir", "V", "Ir", "Ir", "Ir", "Ir", "Ir", "Ir", "Ir", "Ir", "V", "Ir", "Ir", "Ir", "V", "N", "Ga", "N", "Ga", "Ga", "N", "Ga", "N", "Ga", "Ga", "N", "N", "N", "Ga", "Ga", "N", "N", "Ga", "N", "N", "Ga", "Ga", "N", "Ga", "Ga", "N", "Ga", "N", "Ga", "N", "Ga", "N", "Ga", "N", "Ga", "N", "Ga", "N", "Ga", "N", "Ga", "N", "Ga", "N", "Ga", "N", "Ga", "N", "Ga", "N", "Ga", "N", "Ga", "N", "Ga", "N", "Ga", "N", "Ga", "N", "Ga", "N", "Ga", "N", "Ga", "N", "Ga", "N", "Ga", "N", "Ga", "N", "Ga", "Ga", "Ga", "N", "N", "N", "N", "Ga", "N", "Ga", "N", "Ga", "Ga", "N", "Ga", "N", "Ga", "N", "N", "Ga", "N", "Ga", "N", "Ga", "N", "Ga", "Ga", "N", "N", "Ga", "V", "Ir", "Ir", "V", "Ir", "Ir", "Ir", "Ir", "Ir", "Ir", "Ir", "Ir", "Ir", "V", "V", "V", "V", "Ir", "Ir", "Ir", "Ir", "Ir", "Ir", "V", "V", "Ir", "Ir", "Ir", "Ir", "Ir", "Ir"], "cartesian_positions_angstrom": [[-3.211, 1.199, -14.664], [-0.83, 5.145, -14.673], [-8.016, 3.787, -14.574], [-5.558, 5.094, -14.639], [-5.568, 2.502, -14.572], [-3.17, 3.752, -14.547], [-7.964, 1.202, -14.535], [-0.738, 2.537, -14.535], [-8.963, 5.012, -12.488], [-6.514, 3.901, -12.521], [-4.042, 5.189, -12.504], [-6.339, 1.201, -12.504], [-1.741, 1.159, -12.467], [-8.644, 2.461, -12.184], [-4.216, 2.589, -12.138], [-1.567, 3.524, -11.907], [-8.011, 3.15, -10.148], [-8.013, 5.145, -10.157], [-4.725, 3.183, -10.134], [-4.742, 5.168, -10.109], [-1.61, 0.211, -10.099], [-1.594, 3.378, -10.084], [-6.372, 2.544, -9.286], [-6.389, 0.589, -9.264], [-9.556, 2.599, -9.177], [-3.189, 2.606, -9.165], [-9.564, 0.665, -9.142], [-3.197, 0.674, -9.105], [-6.375, 3.214, -7.426], [-6.381, 5.173, -7.382], [-0.005, 5.194, -7.324], [-0.004, 3.243, -7.347], [-3.183, 3.246, -7.334], [-3.185, 5.195, -7.3], [-7.959, 0.634, -6.446], [-4.804, 0.634, -6.44], [-7.958, 2.592, -6.454], [-4.796, 2.593, -6.449], [-1.59, 0.647, -6.409], [-1.592, 2.599, -6.418], [-4.788, 0.0, -4.595], [-4.786, 3.236, -4.61], [-1.592, 0.0, -4.579], [-1.594, 3.242, -4.59], [-7.967, -0.0, -4.598], [-7.968, 3.235, -4.614], [-6.377, 2.599, -3.682], [-6.377, 0.642, -3.682], [-3.188, 2.599, -3.682], [-3.188, 0.642, -3.682], [0.0, 2.599, -3.682], [0.0, 0.642, -3.682], [-3.188, 0.002, -1.841], [-3.188, 3.239, -1.841], [0.0, 0.002, -1.841], [0.0, 3.239, -1.841], [-6.377, 0.002, -1.841], [-6.377, 3.239, -1.841], [-4.783, 2.599, -0.92], [-4.783, 0.642, -0.92], [-1.594, 2.599, -0.92], [-1.594, 0.642, -0.92], [-7.971, 2.599, -0.92], [-7.971, 0.642, -0.92], [-1.594, 0.002, 0.92], [-1.594, 3.239, 0.92], [-7.971, 0.002, 0.92], [-7.971, 3.239, 0.92], [-4.783, 0.002, 0.92], [-4.783, 3.239, 0.92], [-3.188, 2.599, 1.841], [-3.188, 0.642, 1.841], [0.0, 2.599, 1.841], [0.0, 0.642, 1.841], [-6.377, 2.599, 1.841], [-6.377, 0.642, 1.841], [0.0, 0.002, 3.682], [0.0, 3.239, 3.682], [-6.377, 0.002, 3.682], [-6.377, 3.239, 3.682], [-3.188, 0.002, 3.682], [-3.188, 3.239, 3.682], [-1.597, 2.599, 4.597], [-1.598, 0.641, 4.608], [-7.972, 2.6, 4.587], [-7.976, 0.644, 4.595], [-4.775, 2.601, 4.591], [-4.779, 0.645, 4.6], [-7.989, 5.196, 6.419], [-4.765, 5.199, 6.426], [-1.609, 5.193, 6.438], [-4.749, 3.243, 6.442], [-7.973, 3.24, 6.438], [-1.601, 3.236, 6.452], [-6.38, 0.657, 7.3], [-6.354, 2.607, 7.307], [-0.018, 0.634, 7.36], [-0.004, 2.589, 7.338], [-3.191, 0.635, 7.401], [-3.176, 2.594, 7.392], [-6.387, 5.211, 9.099], [-6.325, 3.272, 9.146], [-0.059, 5.17, 9.186], [0.004, 3.223, 9.196], [-3.182, 5.191, 9.245], [-3.138, 3.236, 9.287], [-7.987, 0.654, 9.996], [-7.925, 2.596, 9.999], [-4.834, 0.712, 10.048], [-4.767, 2.685, 10.142], [-1.618, 0.576, 10.182], [-1.526, 2.539, 10.162], [-7.713, 3.26, 11.771], [-8.021, 5.253, 11.791], [-5.119, 0.429, 11.874], [-4.853, 3.2, 12.086], [-1.191, 2.435, 12.106], [-1.727, 0.466, 12.217], [-6.432, 3.359, 13.148], [-8.879, 2.354, 13.195], [-3.718, 4.52, 13.493], [-1.622, 3.324, 13.62], [-6.689, 0.836, 13.77], [-4.204, 1.971, 13.736], [-9.38, 4.998, 13.828], [-7.762, 2.925, 15.586], [-0.664, 1.724, 15.638], [-5.47, 4.338, 15.687], [-3.08, 0.47, 15.75], [-3.04, 3.063, 15.853], [-7.933, 0.355, 15.981], [-5.419, 1.727, 15.927], [-0.623, 4.283, 16.068], [-3.923, 4.338, 17.885], [-8.728, 1.71, 17.934], [-3.858, 1.703, 18.06], [-8.638, 4.239, 18.103], [-6.25, 3.007, 17.953], [-1.507, 0.403, 17.995], [-6.277, 0.392, 18.034], [-1.484, 2.972, 18.043], [-2.283, 1.724, 20.328], [-7.0, 4.304, 20.285], [-2.347, 4.311, 20.182], [-7.128, 1.732, 20.176], [-4.749, 0.395, 20.237], [-9.532, 2.997, 20.288], [-4.7, 3.0, 20.221], [-9.504, 0.405, 20.226]]}, "structure_relaxed_in_r2scan": {"lattice_angstrom": [[0.0, 5.194, 0.0], [-9.565, 0.0, 0.0], [-2.355, 0.62, 36.991]], "species": ["V", "Ir", "V", "Ir", "Ir", "Ir", "Ir", "Ir", "Ir", "Ir", "Ir", "V", "Ir", "Ir", "Ir", "V", "N", "Ga", "N", "Ga", "Ga", "N", "Ga", "N", "Ga", "Ga", "N", "N", "N", "Ga", "Ga", "N", "N", "Ga", "N", "N", "Ga", "Ga", "N", "Ga", "Ga", "N", "Ga", "N", "Ga", "N", "Ga", "N", "Ga", "N", "Ga", "N", "Ga", "N", "Ga", "N", "Ga", "N", "Ga", "N", "Ga", "N", "Ga", "N", "Ga", "N", "Ga", "N", "Ga", "N", "Ga", "N", "Ga", "N", "Ga", "N", "Ga", "N", "Ga", "N", "Ga", "N", "Ga", "N", "Ga", "N", "Ga", "N", "Ga", "Ga", "Ga", "N", "N", "N", "N", "Ga", "N", "Ga", "N", "Ga", "Ga", "N", "Ga", "N", "Ga", "N", "N", "Ga", "N", "Ga", "N", "Ga", "N", "Ga", "Ga", "N", "N", "Ga", "V", "Ir", "Ir", "V", "Ir", "Ir", "Ir", "Ir", "Ir", "Ir", "Ir", "Ir", "Ir", "V", "V", "V", "V", "Ir", "Ir", "Ir", "Ir", "Ir", "Ir", "V", "V", "Ir", "Ir", "Ir", "Ir", "Ir", "Ir"], "cartesian_positions_angstrom": [[-3.269, 1.226, -14.564], [-0.869, 5.098, -14.671], [-8.139, 3.81, -14.495], [-5.729, 5.07, -14.596], [-5.656, 2.478, -14.554], [-3.269, 3.771, -14.587], [-8.066, 1.211, -14.583], [-0.875, 2.503, -14.582], [-8.952, 5.117, -12.472], [-6.606, 3.836, -12.465], [-4.135, 5.161, -12.518], [-6.442, 1.178, -12.523], [-1.796, 1.119, -12.462], [-8.831, 2.551, -12.341], [-4.285, 2.574, -12.151], [-1.616, 3.438, -11.879], [-7.958, 3.17, -10.219], [-8.005, 5.162, -10.17], [-4.711, 3.208, -10.103], [-4.733, 5.192, -10.113], [-1.598, 0.219, -10.126], [-1.581, 3.381, -10.054], [-6.354, 2.561, -9.282], [-6.381, 0.608, -9.245], [-9.515, 2.617, -9.211], [-3.179, 2.618, -9.154], [-9.551, 0.685, -9.143], [-3.182, 0.686, -9.104], [-6.368, 3.226, -7.412], [-6.374, 5.184, -7.384], [0.004, 5.207, -7.336], [0.017, 3.254, -7.36], [-3.17, 3.256, -7.317], [-3.174, 5.205, -7.309], [-7.952, 0.642, -6.439], [-4.795, 0.642, -6.434], [-7.951, 2.598, -6.456], [-4.786, 2.598, -6.449], [-1.579, 0.654, -6.406], [-1.573, 2.605, -6.428], [-4.787, 0.001, -4.6], [-4.786, 3.238, -4.602], [-1.591, 0.001, -4.586], [-1.59, 3.243, -4.588], [-7.967, 0.001, -4.604], [-7.968, 3.238, -4.606], [-6.377, 2.599, -3.682], [-6.377, 0.642, -3.682], [-3.188, 2.599, -3.682], [-3.188, 0.642, -3.682], [0.0, 2.599, -3.682], [0.0, 0.642, -3.682], [-3.188, 0.002, -1.841], [-3.188, 3.239, -1.841], [0.0, 0.002, -1.841], [0.0, 3.239, -1.841], [-6.377, 0.002, -1.841], [-6.377, 3.239, -1.841], [-4.783, 2.599, -0.92], [-4.783, 0.642, -0.92], [-1.594, 2.599, -0.92], [-1.594, 0.642, -0.92], [-7.971, 2.599, -0.92], [-7.971, 0.642, -0.92], [-1.594, 0.002, 0.92], [-1.594, 3.239, 0.92], [-7.971, 0.002, 0.92], [-7.971, 3.239, 0.92], [-4.783, 0.002, 0.92], [-4.783, 3.239, 0.92], [-3.188, 2.599, 1.841], [-3.188, 0.642, 1.841], [0.0, 2.599, 1.841], [0.0, 0.642, 1.841], [-6.377, 2.599, 1.841], [-6.377, 0.642, 1.841], [0.0, 0.002, 3.682], [0.0, 3.239, 3.682], [-6.377, 0.002, 3.682], [-6.377, 3.239, 3.682], [-3.188, 0.002, 3.682], [-3.188, 3.239, 3.682], [-1.597, 2.593, 4.602], [-1.597, 0.636, 4.606], [-7.972, 2.594, 4.591], [-7.975, 0.639, 4.593], [-4.773, 2.594, 4.594], [-4.777, 0.639, 4.598], [-7.982, 5.181, 6.421], [-4.752, 5.183, 6.429], [-1.602, 5.177, 6.44], [-4.736, 3.227, 6.442], [-7.965, 3.225, 6.438], [-1.594, 3.22, 6.452], [-6.368, 0.637, 7.288], [-6.343, 2.585, 7.308], [-0.011, 0.615, 7.352], [0.003, 2.569, 7.349], [-3.179, 0.614, 7.4], [-3.164, 2.572, 7.408], [-6.372, 5.179, 9.092], [-6.306, 3.241, 9.134], [-0.045, 5.143, 9.188], [0.016, 3.198, 9.196], [-3.158, 5.157, 9.256], [-3.119, 3.201, 9.293], [-7.97, 0.628, 9.969], [-7.907, 2.566, 10.002], [-4.815, 0.67, 10.039], [-4.756, 2.638, 10.147], [-1.594, 0.546, 10.186], [-1.502, 2.5, 10.19], [-7.69, 3.228, 11.758], [-7.972, 5.237, 11.778], [-5.109, 0.296, 11.856], [-4.862, 3.196, 12.055], [-1.142, 2.387, 12.132], [-1.66, 0.427, 12.256], [-6.416, 3.337, 13.16], [-8.784, 2.258, 13.214], [-3.671, 4.506, 13.544], [-1.574, 3.282, 13.636], [-6.619, 0.696, 13.764], [-4.182, 1.926, 13.649], [-9.274, 4.848, 13.849], [-7.944, 3.127, 15.669], [-0.718, 1.811, 15.652], [-5.514, 4.389, 15.75], [-3.143, 0.533, 15.767], [-3.14, 3.134, 15.808], [-7.963, 0.554, 15.971], [-5.572, 1.832, 15.832], [-0.771, 4.431, 16.023], [-3.968, 4.429, 17.907], [-8.748, 1.831, 17.996], [-3.972, 1.807, 18.02], [-8.777, 4.396, 18.023], [-6.374, 3.093, 17.928], [-1.625, 0.52, 17.982], [-6.354, 0.492, 18.028], [-1.577, 3.096, 17.987], [-2.426, 1.81, 20.281], [-7.133, 4.389, 20.258], [-2.433, 4.4, 20.164], [-7.225, 1.814, 20.174], [-4.827, 0.508, 20.209], [-9.592, 3.122, 20.239], [-4.832, 3.11, 20.173], [-9.61, 0.52, 20.192]]}}], "notes_on_the_results": {"notes": ["the search could add or remove atoms at the chemical potentials given, as if from a reservoir, and the interface energy includes what that gained; had the two crystals been their only source, with pure elements left over, the same cells would give 2.62 J/m², or less if those elements reacted in turn"]}, "run_times": ["structure search with the learned potential PET-MAD (149 atoms): 791 s on 16 vCPUs (AMD EPYC).", "r²SCAN relaxation in our DFT code (149 atoms): 613 s on 16 vCPUs (AMD EPYC).", "r²SCAN single point in our DFT code (149 atoms): 1,355 s on 16 vCPUs (Intel Xeon)."]}